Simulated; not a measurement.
{"series": "On YF₃(010), one Y atom takes 1 of an anionic ligand in exchange for the surface's halide", "what_changes": "the ligand", "about": "These values are gathered from the members' own records, and the series may have further members that aren't given here. A pair of members is compared in the methods that have both. The methods disagree on it if two put it in opposite orders, each by more than any stated margin, and it's otherwise too close to tell if one is within that margin. Signs are counted likewise. A percentage is null where the mean size is within the margin. Agreement between methods doesn't show that they're right.", "quantities": [{"quantity": "the energy to take up the last ligand from its acid, in eV", "methods_and_checks": ["A model of a step in thermal atomic layer etching. Materials and reagents are varied systematically, so this pair needn't be a known or workable etch. Each value is the energy of its equation's right side less the left, so a large positive one is a very unfavourable step. What isn't in square brackets is a gas. Each gas is the one written molecule, though some would condense or form dimers, as those of Al and Ga do strongly. Plane-wave PAW DFT, with no zero-point terms. Learned potentials proposed the structures, r²SCAN+rVV10 converged them, and any other method is a single point on those. RPBE has no dispersion term, so can put a state that dispersion binds, as it does a large adsorbed molecule, far too high. This sort missed our check against the temperatures at which chlorosilanes and TiCl₄ begin to etch fluoride powders, which tests only an order. Over 17 cases, the energy of an atom's whole removal from one flat face in r²SCAN+rVV10 put 28 of 38 like pairs (74%) in the measured order, where the mark was 75% and chance gives 50%. Those cases rest on seven slabs, and no other ligand or sort of surface was tested. With two or more ligands on the atom, one search alone can miss a far lower form. "], "members": [{"member": "Br", "note": "[surface] + HBr → [Y with 1 Br] + HF.", "r²SCAN+rVV10": 0.07, "HSE06-D3(BJ)": -0.09, "rev-vdW-DF2": 0.15, "RPBE": 0.33, "ωB97M-V": 0.03}, {"member": "CH₃", "note": "[surface] + CH₄ → [Y with 1 CH₃] + HF.", "r²SCAN+rVV10": 2.97, "HSE06-D3(BJ)": 2.8, "rev-vdW-DF2": 2.87, "RPBE": 2.96, "ωB97M-V": 2.91}, {"member": "Cl", "note": "[surface] + HCl → [Y with 1 Cl] + HF.", "r²SCAN+rVV10": 0.12, "HSE06-D3(BJ)": 0.0, "rev-vdW-DF2": 0.16, "RPBE": 0.3, "ωB97M-V": 0.08}, {"member": "C₂H₅", "note": "[surface] + C₂H₆ → [Y with 1 C₂H₅] + HF.", "r²SCAN+rVV10": 2.9, "HSE06-D3(BJ)": 2.77, "rev-vdW-DF2": 2.83, "RPBE": 3.16, "ωB97M-V": 2.88}, {"member": "H", "note": "[surface] + H₂ → [Y with 1 H] + HF.", "r²SCAN+rVV10": 2.5, "HSE06-D3(BJ)": 2.26, "rev-vdW-DF2": 2.39, "RPBE": 2.18, "ωB97M-V": 2.4}, {"member": "HCOO", "note": "[surface] + HCOOH → [Y with 1 HCOO] + HF.", "r²SCAN+rVV10": -0.11, "HSE06-D3(BJ)": -0.11, "rev-vdW-DF2": -0.03, "RPBE": 0.4, "ωB97M-V": -0.16}, {"member": "I", "note": "[surface] + HI → [Y with 1 I] + HF.", "r²SCAN+rVV10": 0.17, "HSE06-D3(BJ)": -0.06, "rev-vdW-DF2": 0.26, "RPBE": 0.48, "ωB97M-V": 0.11}, {"member": "Me₂amd", "note": "[surface] + H(Me₂amd) → [Y with 1 Me₂amd] + HF. Me₂amd is N,N'-dimethylacetamidinate.", "r²SCAN+rVV10": 0.67, "HSE06-D3(BJ)": 0.56, "rev-vdW-DF2": 0.73, "RPBE": 1.54, "ωB97M-V": 0.67}, {"member": "NMe₂", "note": "[surface] + HNMe₂ → [Y with 1 NMe₂] + HF. NMe₂ is dimethylamide.", "r²SCAN+rVV10": 1.44, "HSE06-D3(BJ)": 1.35, "rev-vdW-DF2": 1.42, "RPBE": 2.02, "ωB97M-V": 1.43}, {"member": "OCH₃", "note": "[surface] + CH₃OH → [Y with 1 OCH₃] + HF.", "r²SCAN+rVV10": 0.52, "HSE06-D3(BJ)": 0.47, "rev-vdW-DF2": 0.5, "RPBE": 0.8, "ωB97M-V": 0.5}, {"member": "acac", "note": "[surface] + Hacac → [Y with 1 acac] + HF. acac is acetylacetonate.", "r²SCAN+rVV10": -0.08, "HSE06-D3(BJ)": -0.16, "rev-vdW-DF2": 0.02, "RPBE": 0.75, "ωB97M-V": -0.19}, {"member": "hfac", "note": "[surface] + Hhfac → [Y with 1 hfac] + HF. hfac is hexafluoroacetylacetonate.", "r²SCAN+rVV10": -0.3, "HSE06-D3(BJ)": -0.22, "rev-vdW-DF2": -0.08, "RPBE": 0.86, "ωB97M-V": -0.35}], "agreement": {"margin": 0.03, "all methods but RPBE": {"on_each_member's_sign": {"agree": 7, "disagree": 2, "too_close_to_tell": 3}, "on_each_pair's_order": {"agree": 60, "disagree": 2, "too_close_to_tell": 4}}, "all methods": {"on_each_member's_sign": {"agree": 6, "disagree": 5, "too_close_to_tell": 1}, "on_each_pair's_order": {"agree": 50, "disagree": 14, "too_close_to_tell": 2}}, "HSE06-D3(BJ) against r²SCAN+rVV10": {"on_each_member's_sign": {"agree": 9, "disagree": 2, "too_close_to_tell": 1}, "on_each_pair's_order": {"agree": 61, "disagree": 1, "too_close_to_tell": 4}, "mean_difference": -0.108, "mean_absolute_difference_as_percent_of_the_mean_size": 12.3, "mean_absolute_difference_in_changes_between_members_as_percent_of_their_mean_size": 7.7}, "rev-vdW-DF2 against r²SCAN+rVV10": {"on_each_member's_sign": {"agree": 10, "disagree": 0, "too_close_to_tell": 2}, "on_each_pair's_order": {"agree": 64, "disagree": 0, "too_close_to_tell": 2}, "mean_difference": 0.0292, "mean_absolute_difference_as_percent_of_the_mean_size": 8.4, "mean_absolute_difference_in_changes_between_members_as_percent_of_their_mean_size": 8.2}, "ωB97M-V against r²SCAN+rVV10": {"on_each_member's_sign": {"agree": 11, "disagree": 0, "too_close_to_tell": 1}, "on_each_pair's_order": {"agree": 63, "disagree": 0, "too_close_to_tell": 3}, "mean_difference": -0.0467, "mean_absolute_difference_as_percent_of_the_mean_size": 4.7, "mean_absolute_difference_in_changes_between_members_as_percent_of_their_mean_size": 2.8}, "RPBE against r²SCAN+rVV10": {"on_each_member's_sign": {"agree": 9, "disagree": 3}, "on_each_pair's_order": {"agree": 52, "disagree": 12, "too_close_to_tell": 2}, "mean_difference": 0.409, "mean_absolute_difference_as_percent_of_the_mean_size": 47.0, "mean_absolute_difference_in_changes_between_members_as_percent_of_their_mean_size": 34.6}}}, {"quantity": "the energy for the atom to leave with its ligands, in eV", "methods_and_checks": ["A model of a step in thermal atomic layer etching. Materials and reagents are varied systematically, so this pair needn't be a known or workable etch. Each value is the energy of its equation's right side less the left, so a large positive one is a very unfavourable step. What isn't in square brackets is a gas. Each gas is the one written molecule, though some would condense or form dimers, as those of Al and Ga do strongly. Plane-wave PAW DFT, with no zero-point terms. Learned potentials proposed the structures, r²SCAN+rVV10 converged them, and any other method is a single point on those. RPBE has no dispersion term, so can put a state that dispersion binds, as it does a large adsorbed molecule, far too high. This sort missed our check against the temperatures at which chlorosilanes and TiCl₄ begin to etch fluoride powders, which tests only an order. Over 17 cases, the energy of an atom's whole removal from one flat face in r²SCAN+rVV10 put 28 of 38 like pairs (74%) in the measured order, where the mark was 75% and chance gives 50%. Those cases rest on seven slabs, and no other ligand or sort of surface was tested. With two or more ligands on the atom, one search alone can miss a far lower form. "], "members": [{"member": "Br", "note": "[Y with 1 Br] → [vacancy] + YF₂Br.", "r²SCAN+rVV10": 6.43, "HSE06-D3(BJ)": 5.92, "rev-vdW-DF2": 5.48, "RPBE": 3.18, "ωB97M-V": 6.56}, {"member": "CH₃", "note": "[Y with 1 CH₃] → [vacancy] + YF₂(CH₃).", "r²SCAN+rVV10": 6.33, "HSE06-D3(BJ)": 5.79, "rev-vdW-DF2": 5.4, "RPBE": 3.2, "ωB97M-V": 6.44}, {"member": "Cl", "note": "[Y with 1 Cl] → [vacancy] + YF₂Cl.", "r²SCAN+rVV10": 6.45, "HSE06-D3(BJ)": 5.91, "rev-vdW-DF2": 5.51, "RPBE": 3.26, "ωB97M-V": 6.57}, {"member": "C₂H₅", "note": "[Y with 1 C₂H₅] → [vacancy] + YF₂(C₂H₅).", "r²SCAN+rVV10": 6.35, "HSE06-D3(BJ)": 5.81, "rev-vdW-DF2": 5.41, "RPBE": 3.04, "ωB97M-V": 6.48}, {"member": "H", "note": "[Y with 1 H] → [vacancy] + YHF₂.", "r²SCAN+rVV10": 6.47, "HSE06-D3(BJ)": 5.95, "rev-vdW-DF2": 5.57, "RPBE": 3.61, "ωB97M-V": 6.55}, {"member": "HCOO", "note": "[Y with 1 HCOO] → [vacancy] + YF₂(HCOO).", "r²SCAN+rVV10": 6.27, "HSE06-D3(BJ)": 5.66, "rev-vdW-DF2": 5.28, "RPBE": 2.87, "ωB97M-V": 6.41}, {"member": "I", "note": "[Y with 1 I] → [vacancy] + YF₂I.", "r²SCAN+rVV10": 6.41, "HSE06-D3(BJ)": 5.96, "rev-vdW-DF2": 5.46, "RPBE": 3.11, "ωB97M-V": 6.55}, {"member": "Me₂amd", "note": "[Y with 1 Me₂amd] → [vacancy] + YF₂(Me₂amd).", "r²SCAN+rVV10": 5.89, "HSE06-D3(BJ)": 5.34, "rev-vdW-DF2": 4.88, "RPBE": 2.13, "ωB97M-V": 5.97}, {"member": "NMe₂", "note": "[Y with 1 NMe₂] → [vacancy] + YF₂(NMe₂).", "r²SCAN+rVV10": 6.51, "HSE06-D3(BJ)": 5.94, "rev-vdW-DF2": 5.51, "RPBE": 2.89, "ωB97M-V": 6.64}, {"member": "OCH₃", "note": "[Y with 1 OCH₃] → [vacancy] + YF₂(OCH₃).", "r²SCAN+rVV10": 6.61, "HSE06-D3(BJ)": 6.02, "rev-vdW-DF2": 5.64, "RPBE": 3.3, "ωB97M-V": 6.7}, {"member": "acac", "note": "[Y with 1 acac] → [vacancy] + YF₂(acac).", "r²SCAN+rVV10": 5.83, "HSE06-D3(BJ)": 5.28, "rev-vdW-DF2": 4.83, "RPBE": 2.15, "ωB97M-V": 5.96}, {"member": "hfac", "note": "[Y with 1 hfac] → [vacancy] + YF₂(hfac).", "r²SCAN+rVV10": 6.05, "HSE06-D3(BJ)": 5.36, "rev-vdW-DF2": 4.95, "RPBE": 2.06, "ωB97M-V": 6.17}], "agreement": {"margin": 0.03, "all methods but RPBE": {"on_each_member's_sign": {"agree": 12, "disagree": 0}, "on_each_pair's_order": {"agree": 52, "disagree": 2, "too_close_to_tell": 12}}, "all methods": {"on_each_member's_sign": {"agree": 12, "disagree": 0}, "on_each_pair's_order": {"agree": 45, "disagree": 13, "too_close_to_tell": 8}}, "HSE06-D3(BJ) against r²SCAN+rVV10": {"on_each_member's_sign": {"agree": 12, "disagree": 0}, "on_each_pair's_order": {"agree": 54, "disagree": 1, "too_close_to_tell": 11}, "mean_difference": -0.555, "mean_absolute_difference_as_percent_of_the_mean_size": 8.8, "mean_absolute_difference_in_changes_between_members_as_percent_of_their_mean_size": 23.0}, "rev-vdW-DF2 against r²SCAN+rVV10": {"on_each_member's_sign": {"agree": 12, "disagree": 0}, "on_each_pair's_order": {"agree": 59, "disagree": 1, "too_close_to_tell": 6}, "mean_difference": -0.973, "mean_absolute_difference_as_percent_of_the_mean_size": 15.4, "mean_absolute_difference_in_changes_between_members_as_percent_of_their_mean_size": 20.6}, "ωB97M-V against r²SCAN+rVV10": {"on_each_member's_sign": {"agree": 12, "disagree": 0}, "on_each_pair's_order": {"agree": 57, "disagree": 0, "too_close_to_tell": 9}, "mean_difference": 0.117, "mean_absolute_difference_as_percent_of_the_mean_size": 1.9, "mean_absolute_difference_in_changes_between_members_as_percent_of_their_mean_size": 8.8}, "RPBE against r²SCAN+rVV10": {"on_each_member's_sign": {"agree": 12, "disagree": 0}, "on_each_pair's_order": {"agree": 49, "disagree": 10, "too_close_to_tell": 7}, "mean_difference": -3.4, "mean_absolute_difference_as_percent_of_the_mean_size": 54.0, "mean_absolute_difference_in_changes_between_members_as_percent_of_their_mean_size": 129.0}}}, {"quantity": "the energy of the whole removal from this site, in eV", "methods_and_checks": ["A model of a step in thermal atomic layer etching. Materials and reagents are varied systematically, so this pair needn't be a known or workable etch. Each value is the energy of its equation's right side less the left, so a large positive one is a very unfavourable step. What isn't in square brackets is a gas. Each gas is the one written molecule, though some would condense or form dimers, as those of Al and Ga do strongly. Plane-wave PAW DFT, with no zero-point terms. Learned potentials proposed the structures, r²SCAN+rVV10 converged them, and any other method is a single point on those. RPBE has no dispersion term, so can put a state that dispersion binds, as it does a large adsorbed molecule, far too high. This sort missed our check against the temperatures at which chlorosilanes and TiCl₄ begin to etch fluoride powders, which tests only an order. Over 17 cases, the energy of an atom's whole removal from one flat face in r²SCAN+rVV10 put 28 of 38 like pairs (74%) in the measured order, where the mark was 75% and chance gives 50%. Those cases rest on seven slabs, and no other ligand or sort of surface was tested. With two or more ligands on the atom, one search alone can miss a far lower form. "], "members": [{"member": "Br", "note": "[surface] + HBr → [vacancy] + YF₂Br + HF.", "r²SCAN+rVV10": 6.5, "HSE06-D3(BJ)": 5.84, "rev-vdW-DF2": 5.63, "RPBE": 3.51, "ωB97M-V": 6.59}, {"member": "CH₃", "note": "[surface] + CH₄ → [vacancy] + YF₂(CH₃) + HF.", "r²SCAN+rVV10": 9.3, "HSE06-D3(BJ)": 8.59, "rev-vdW-DF2": 8.27, "RPBE": 6.16, "ωB97M-V": 9.35}, {"member": "Cl", "note": "[surface] + HCl → [vacancy] + YF₂Cl + HF.", "r²SCAN+rVV10": 6.56, "HSE06-D3(BJ)": 5.91, "rev-vdW-DF2": 5.67, "RPBE": 3.56, "ωB97M-V": 6.65}, {"member": "C₂H₅", "note": "[surface] + C₂H₆ → [vacancy] + YF₂(C₂H₅) + HF.", "r²SCAN+rVV10": 9.25, "HSE06-D3(BJ)": 8.58, "rev-vdW-DF2": 8.24, "RPBE": 6.2, "ωB97M-V": 9.36}, {"member": "H", "note": "[surface] + H₂ → [vacancy] + YHF₂ + HF.", "r²SCAN+rVV10": 8.97, "HSE06-D3(BJ)": 8.21, "rev-vdW-DF2": 7.96, "RPBE": 5.79, "ωB97M-V": 8.94}, {"member": "HCOO", "note": "[surface] + HCOOH → [vacancy] + YF₂(HCOO) + HF.", "r²SCAN+rVV10": 6.16, "HSE06-D3(BJ)": 5.56, "rev-vdW-DF2": 5.25, "RPBE": 3.27, "ωB97M-V": 6.25}, {"member": "I", "note": "[surface] + HI → [vacancy] + YF₂I + HF.", "r²SCAN+rVV10": 6.57, "HSE06-D3(BJ)": 5.89, "rev-vdW-DF2": 5.72, "RPBE": 3.59, "ωB97M-V": 6.67}, {"member": "Me₂amd", "note": "[surface] + H(Me₂amd) → [vacancy] + YF₂(Me₂amd) + HF.", "r²SCAN+rVV10": 6.55, "HSE06-D3(BJ)": 5.89, "rev-vdW-DF2": 5.61, "RPBE": 3.68, "ωB97M-V": 6.64}, {"member": "NMe₂", "note": "[surface] + HNMe₂ → [vacancy] + YF₂(NMe₂) + HF.", "r²SCAN+rVV10": 7.95, "HSE06-D3(BJ)": 7.29, "rev-vdW-DF2": 6.93, "RPBE": 4.91, "ωB97M-V": 8.07}, {"member": "OCH₃", "note": "[surface] + CH₃OH → [vacancy] + YF₂(OCH₃) + HF.", "r²SCAN+rVV10": 7.13, "HSE06-D3(BJ)": 6.49, "rev-vdW-DF2": 6.14, "RPBE": 4.1, "ωB97M-V": 7.2}, {"member": "acac", "note": "[surface] + Hacac → [vacancy] + YF₂(acac) + HF.", "r²SCAN+rVV10": 5.74, "HSE06-D3(BJ)": 5.11, "rev-vdW-DF2": 4.85, "RPBE": 2.9, "ωB97M-V": 5.77}, {"member": "hfac", "note": "[surface] + Hhfac → [vacancy] + YF₂(hfac) + HF.", "r²SCAN+rVV10": 5.75, "HSE06-D3(BJ)": 5.14, "rev-vdW-DF2": 4.87, "RPBE": 2.92, "ωB97M-V": 5.82}], "agreement": {"margin": 0.03, "all methods but RPBE": {"on_each_member's_sign": {"agree": 12, "disagree": 0}, "on_each_pair's_order": {"agree": 60, "disagree": 0, "too_close_to_tell": 6}}, "all methods": {"on_each_member's_sign": {"agree": 12, "disagree": 0}, "on_each_pair's_order": {"agree": 60, "disagree": 3, "too_close_to_tell": 3}}, "HSE06-D3(BJ) against r²SCAN+rVV10": {"on_each_member's_sign": {"agree": 12, "disagree": 0}, "on_each_pair's_order": {"agree": 61, "disagree": 0, "too_close_to_tell": 5}, "mean_difference": -0.661, "mean_absolute_difference_as_percent_of_the_mean_size": 9.2, "mean_absolute_difference_in_changes_between_members_as_percent_of_their_mean_size": 3.2}, "rev-vdW-DF2 against r²SCAN+rVV10": {"on_each_member's_sign": {"agree": 12, "disagree": 0}, "on_each_pair's_order": {"agree": 60, "disagree": 0, "too_close_to_tell": 6}, "mean_difference": -0.941, "mean_absolute_difference_as_percent_of_the_mean_size": 13.1, "mean_absolute_difference_in_changes_between_members_as_percent_of_their_mean_size": 5.2}, "ωB97M-V against r²SCAN+rVV10": {"on_each_member's_sign": {"agree": 12, "disagree": 0}, "on_each_pair's_order": {"agree": 61, "disagree": 0, "too_close_to_tell": 5}, "mean_difference": 0.0733, "mean_absolute_difference_as_percent_of_the_mean_size": 1.1, "mean_absolute_difference_in_changes_between_members_as_percent_of_their_mean_size": 2.9}, "RPBE against r²SCAN+rVV10": {"on_each_member's_sign": {"agree": 12, "disagree": 0}, "on_each_pair's_order": {"agree": 61, "disagree": 1, "too_close_to_tell": 4}, "mean_difference": -2.99, "mean_absolute_difference_as_percent_of_the_mean_size": 41.5, "mean_absolute_difference_in_changes_between_members_as_percent_of_their_mean_size": 8.8}}}, {"quantity": "the energy of the whole removal from the bulk crystal, in eV", "methods_and_checks": ["A model of a step in thermal atomic layer etching. Materials and reagents are varied systematically, so this pair needn't be a known or workable etch. Each value is the energy of its equation's right side less the left, so a large positive one is a very unfavourable step. What isn't in square brackets is a gas. Each gas is the one written molecule, though some would condense or form dimers, as those of Al and Ga do strongly. Plane-wave PAW DFT, with no zero-point terms. Learned potentials proposed the structures, r²SCAN+rVV10 converged them, and any other method is a single point on those. RPBE has no dispersion term, so can put a state that dispersion binds, as it does a large adsorbed molecule, far too high. This sort missed our check against the temperatures at which chlorosilanes and TiCl₄ begin to etch fluoride powders, which tests only an order. Over 17 cases, the energy of an atom's whole removal from one flat face in r²SCAN+rVV10 put 28 of 38 like pairs (74%) in the measured order, where the mark was 75% and chance gives 50%. Those cases rest on seven slabs, and no other ligand or sort of surface was tested. With two or more ligands on the atom, one search alone can miss a far lower form. "], "members": [{"member": "Br", "note": "[Y's share of the crystal] + HBr → YF₂Br + HF.", "r²SCAN+rVV10": 4.75, "HSE06-D3(BJ)": 4.37, "rev-vdW-DF2": 4.15, "RPBE": 2.62, "ωB97M-V": 4.75}, {"member": "CH₃", "note": "[Y's share of the crystal] + CH₄ → YF₂(CH₃) + HF.", "r²SCAN+rVV10": 7.55, "HSE06-D3(BJ)": 7.12, "rev-vdW-DF2": 6.79, "RPBE": 5.27, "ωB97M-V": 7.51}, {"member": "Cl", "note": "[Y's share of the crystal] + HCl → YF₂Cl + HF.", "r²SCAN+rVV10": 4.81, "HSE06-D3(BJ)": 4.44, "rev-vdW-DF2": 4.19, "RPBE": 2.67, "ωB97M-V": 4.81}, {"member": "C₂H₅", "note": "[Y's share of the crystal] + C₂H₆ → YF₂(C₂H₅) + HF.", "r²SCAN+rVV10": 7.5, "HSE06-D3(BJ)": 7.1, "rev-vdW-DF2": 6.76, "RPBE": 5.31, "ωB97M-V": 7.52}, {"member": "H", "note": "[Y's share of the crystal] + H₂ → YHF₂ + HF.", "r²SCAN+rVV10": 7.22, "HSE06-D3(BJ)": 6.74, "rev-vdW-DF2": 6.48, "RPBE": 4.9, "ωB97M-V": 7.11}, {"member": "HCOO", "note": "[Y's share of the crystal] + HCOOH → YF₂(HCOO) + HF.", "r²SCAN+rVV10": 4.41, "HSE06-D3(BJ)": 4.09, "rev-vdW-DF2": 3.77, "RPBE": 2.38, "ωB97M-V": 4.41}, {"member": "I", "note": "[Y's share of the crystal] + HI → YF₂I + HF.", "r²SCAN+rVV10": 4.82, "HSE06-D3(BJ)": 4.42, "rev-vdW-DF2": 4.24, "RPBE": 2.7, "ωB97M-V": 4.83}, {"member": "Me₂amd", "note": "[Y's share of the crystal] + H(Me₂amd) → YF₂(Me₂amd) + HF.", "r²SCAN+rVV10": 4.81, "HSE06-D3(BJ)": 4.42, "rev-vdW-DF2": 4.13, "RPBE": 2.78, "ωB97M-V": 4.8}, {"member": "NMe₂", "note": "[Y's share of the crystal] + HNMe₂ → YF₂(NMe₂) + HF.", "r²SCAN+rVV10": 6.2, "HSE06-D3(BJ)": 5.82, "rev-vdW-DF2": 5.45, "RPBE": 4.01, "ωB97M-V": 6.23}, {"member": "OCH₃", "note": "[Y's share of the crystal] + CH₃OH → YF₂(OCH₃) + HF.", "r²SCAN+rVV10": 5.38, "HSE06-D3(BJ)": 5.02, "rev-vdW-DF2": 4.66, "RPBE": 3.21, "ωB97M-V": 5.36}, {"member": "acac", "note": "[Y's share of the crystal] + Hacac → YF₂(acac) + HF.", "r²SCAN+rVV10": 3.99, "HSE06-D3(BJ)": 3.64, "rev-vdW-DF2": 3.37, "RPBE": 2.01, "ωB97M-V": 3.93}, {"member": "hfac", "note": "[Y's share of the crystal] + Hhfac → YF₂(hfac) + HF.", "r²SCAN+rVV10": 4.01, "HSE06-D3(BJ)": 3.67, "rev-vdW-DF2": 3.39, "RPBE": 2.02, "ωB97M-V": 3.98}], "agreement": {"margin": 0.03, "all methods but RPBE": {"on_each_member's_sign": {"agree": 12, "disagree": 0}, "on_each_pair's_order": {"agree": 60, "disagree": 0, "too_close_to_tell": 6}}, "all methods": {"on_each_member's_sign": {"agree": 12, "disagree": 0}, "on_each_pair's_order": {"agree": 60, "disagree": 3, "too_close_to_tell": 3}}, "HSE06-D3(BJ) against r²SCAN+rVV10": {"on_each_member's_sign": {"agree": 12, "disagree": 0}, "on_each_pair's_order": {"agree": 61, "disagree": 0, "too_close_to_tell": 5}, "mean_difference": -0.383, "mean_absolute_difference_as_percent_of_the_mean_size": 7.0, "mean_absolute_difference_in_changes_between_members_as_percent_of_their_mean_size": 3.2}, "rev-vdW-DF2 against r²SCAN+rVV10": {"on_each_member's_sign": {"agree": 12, "disagree": 0}, "on_each_pair's_order": {"agree": 60, "disagree": 0, "too_close_to_tell": 6}, "mean_difference": -0.672, "mean_absolute_difference_as_percent_of_the_mean_size": 12.3, "mean_absolute_difference_in_changes_between_members_as_percent_of_their_mean_size": 5.2}, "ωB97M-V against r²SCAN+rVV10": {"on_each_member's_sign": {"agree": 12, "disagree": 0}, "on_each_pair's_order": {"agree": 61, "disagree": 0, "too_close_to_tell": 5}, "mean_difference": -0.0175, "mean_absolute_difference_as_percent_of_the_mean_size": 0.5, "mean_absolute_difference_in_changes_between_members_as_percent_of_their_mean_size": 2.9}, "RPBE against r²SCAN+rVV10": {"on_each_member's_sign": {"agree": 12, "disagree": 0}, "on_each_pair's_order": {"agree": 61, "disagree": 1, "too_close_to_tell": 4}, "mean_difference": -2.13, "mean_absolute_difference_as_percent_of_the_mean_size": 39.1, "mean_absolute_difference_in_changes_between_members_as_percent_of_their_mean_size": 8.5}}}]}